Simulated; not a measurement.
{"material": "amorphous Si₅₉N₄₁ at 2.426 g/cm³", "family": "covalent amorphous films", "design": {"base": "Si", "second": "N", "second_percent": 41, "third": null, "third_percent": 0, "fourth": null, "fourth_percent": 0, "packing": 88}, "nominal_atomic_percent": {"N": 41.0, "Si": 59.0}, "method": "Learned potentials (NEPs) cooled 6 melts of about 100 atoms (starting temperature 3200 to 3800 K) at 5.6 to 25 K/ps, at the design's density. Of several coolings of each, the amorphous one of lowest energy was annealed by the learned potential PET-MAD. The amorphous ones were 6 from NEP89. r²SCAN+rVV10 then relaxed each glass's atoms at 0 K. Springs hindered gas molecules from forming while it was hot, and where there is Si they also hinder any O from bonding to C or H. The density is an input. So fast a quench leaves far more dangling bonds than a real film has, and the composition may really crystallise or unmix. VASP then calculated the cells in r²SCAN+rVV10 at one k-point, without spin. A cell counts as relaxed if no force is over 0.15 eV/Å. A learned potential proposes how the ions follow a strain or a field, and directions in which it slides are pinned. That can leave one cell's modulus a fifth too high. The moduli are Voigt's averages, an upper bound. Neighbours are counted within 0.4 Å of the sum of their covalent radii but not across four-membered rings, and their means are over the atoms other than hydrogen. The mean bond length averages each kind of bond's median, and leaves out bonds to hydrogen. The formation energy is from the elements' crystals and molecules, whose runs had their own cutoff and k-meshes, with no correction. The electrons' responses are plain r²SCAN's. The spectrum is of independent electrons on a finer mesh, with the empty bands raised by HSE06's shift. The index is at 633 nm, from ε∞ in a finite field, with that spectrum's dispersion. A defect's absorption can pull a cell's index below √ε∞.", "check_against_measurements": {"summary": "Against measurements on deposited films, at their measured densities, this method's mean error, and its root-mean-square error in a change, were: Young's modulus 15% high and 31% (9 cases, and 4 with no value); index 31% high and 76% (10 cases, and 7 with no value); dielectric constant κ 4% low and 23% (13 cases, and 1 with no value). Over amorphous materials of all sorts, they were 1% high and 2% for 50 bond lengths, and 1% high and 13% for 53 coordination numbers. The index did no better than predicting no change. No formation energy or thermal conductivity was compared.", "properties": {"Young's modulus": {"bar": "missed, with an error in a change of 31%, against a bar of 22% and 143% for predicting no change", "least_change_taken_as_resolved": "37%"}, "dielectric constant κ": {"bar": "missed, with an error in a change of 23%, against a bar of 15% and 40% for predicting no change", "least_change_taken_as_resolved": "27%"}, "mean bond length": {"bar": "missed, with an error in a change of 2.7% among films, against a bar of 2% and 22% for predicting no change", "least_change_taken_as_resolved": "4%"}, "mean coordination number": {"bar": "missed, with an error in a change of 13% (15% among films), against a bar of 10% and 69% for predicting no change", "least_change_taken_as_resolved": "17%"}}, "failed": {"refractive index": "an error in a change of 76%, against a bar of 3.5% and 18% for predicting no change"}}, "density_g_per_cm3": {"mean": 2.426, "standard_error": 0.0, "cells": 6}, "youngs_modulus_gpa": {"mean": 157.853, "standard_error": 3.033, "cells": 6}, "mean_coordination": {"mean": 3.52, "standard_error": 0.017, "cells": 6}, "mean_bond_length_angstrom": {"mean": 1.959, "standard_error": 0.006, "cells": 6}, "formation_energy_ev_per_atom": {"mean": -0.6, "standard_error": 0.009, "cells": 6}, "pressure_gpa": {"mean": -6.242, "standard_error": 0.7, "cells": 6}, "reuss_lower_bound_on_youngs_modulus_gpa": 154.071, "neighbours": {"N": {"Si": {"number": 3.0, "median_distance_angstrom": 1.765}}, "Si": {"N": {"number": 2.085, "median_distance_angstrom": 1.765}, "Si": {"number": 1.797, "median_distance_angstrom": 2.41}}}, "notes_on_the_results": {"remarks": ["Cell 1 gave no response to a field. Its ε∞ was very uneven or far too large, as a level in the gap can make it, and is left out.", "Cell 2 gave no response to a field. Its ε∞ was very uneven or far too large, as a level in the gap can make it, and is left out.", "Cell 3 gave no response to a field. Its ε∞ was very uneven or far too large, as a level in the gap can make it, and is left out.", "Cell 4 gave no response to a field. Its ε∞ was very uneven or far too large, as a level in the gap can make it, and is left out.", "The cells that count have small voids, as 2% of their volume lies over 2.5 Å from any atom.", "HSE06's highest filled and lowest empty levels at Γ, which may be a defect's, lie 0.53, 1.12, 0.75, 0.70 eV apart in the cells. It puts the six levels on each side of the gap 0.47 eV further apart, on average, than r²SCAN does."]}, "run_times": ["melt and quenches on learned NEPs in LAMMPS, and an anneal on PET-MAD-S 1.6, 6 runs (98 to 102 atoms): 4,215 to 4,515 s each on 4 vCPUs (AMD EPYC).", "r²SCAN+rVV10 relaxation in VASP, 6 runs (98 to 102 atoms): 617 to 1,578 s each on 16 vCPUs (AMD EPYC).", "r²SCAN response to a field in VASP, 4 runs (98 to 102 atoms): 1,292 to 3,558 s each on 16 vCPUs (AMD EPYC).", "r²SCAN response to a field in VASP (again, by damped steps, as the Born charges had missed their sum rule), 3 runs (98 to 102 atoms): 4,679 to 12,824 s each on 16 vCPUs (AMD EPYC, Intel Xeon).", "r²SCAN+rVV10 force constants in VASP, 4 runs (98 to 102 atoms): 575 to 1,578 s each on 16 vCPUs (AMD EPYC, Intel Xeon).", "r²SCAN+rVV10 elastic constants in VASP, 6 runs (98 to 102 atoms): 878 to 1,919 s each on 16 vCPUs (AMD EPYC, Intel Xeon).", "HSE06 levels in VASP, 4 runs (98 to 102 atoms): 87 to 194 s each on 16 vCPUs (AMD EPYC, Intel Xeon).", "r²SCAN optical spectrum in VASP, 4 runs (98 to 102 atoms): 444 to 1,291 s each on 16 vCPUs (AMD EPYC)."]}